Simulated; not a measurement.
{"formula": "Ce2SiS5", "space_group": "P2_1/c", "property": "magnetic ground state among collinear orders", "method": {"name": "r²SCAN", "program": "dft", "known_error": "On compounds of Ce, Yb and the actinides in our tests, it told rightly whether a magnet has a net moment or is an antiferromagnet in 29 of 41, and gave moments to 30 of 43 that have no magnetic order."}, "notes": ["The moments are spins alone, and a site's is that within a sphere whose radius is about 0.4 of its atom's shortest bond.", "A label such as Ce1 counts that element's sites, in the structure's order.", "r²SCAN leaves the 4f electron of trivalent Ce at the Fermi level, which can make an insulator a metal. A partly filled 4f shell has several states in r²SCAN, and a calculation can end in one that is up to 0.1 eV per atom above the lowest.", "Beside the open 4f shell of trivalent Ce, Eu or Yb, the gap in r²SCAN usually opens at the 4f levels, and was 4 to 8 times too narrow in our tests on five oxides.", "The moment on Ce is the spin alone, without the orbital moment, which opposes the spin and is usually larger."], "caution": "Some of these results are doubtful; see the notes after them.", "values": {"magnetic_order": "ferrimagnetic", "kind_of_order_is_decided_in_this_method": false, "net_moment_μB_per_formula_unit": 0.5, "magnetisation_T": 0.032, "site_moments_μB": {"Ce1": [1.0, -1.0], "Ce2": [0.98, -0.98]}, "list_of_orders": [{"order": "the ground state's order (spins opposed in half of the Ce2–Ce2 pairs at 4.27 Å, 1/4 of the Ce1–Ce2 pairs at 4.33 Å, 3/4 at 5.48 Å, half of the Ce2–Ce2 pairs at 5.56 Å and 1/4 of the Ce1–Ce2 pairs at 5.67 Å)", "energy_meV_per_magnetic_atom": -0.3}, {"order": "spins opposed in half of the Ce2–Ce2 pairs at 4.27 Å, half of the Ce1–Ce2 pairs at 4.33 Å, half at 5.48 Å, half of the Ce2–Ce2 pairs at 5.56 Å and none of the Ce1–Ce2 pairs at 5.67 Å", "energy_meV_per_magnetic_atom": -0.3}, {"order": "spins opposed in all of the Ce2–Ce2 pairs at 4.27 Å, none of the Ce1–Ce2 pairs at 4.33 Å, all at 5.48 Å, none of the Ce2–Ce2 pairs at 5.56 Å and none of the Ce1–Ce2 pairs at 5.67 Å", "energy_meV_per_magnetic_atom": -0.2}, {"order": "parallel spins", "energy_meV_per_magnetic_atom": 0}]}, "structure": {"cell": {"a": 7.574, "b": 12.602, "c": 7.874, "beta": 101.55}, "sites": [["Ce", "4e", 0.1657, 0.166, 0.1331], ["Ce", "4e", 0.2389, 0.5942, 0.0449], ["Si", "4e", 0.3295, 0.6166, 0.5966], ["S", "4e", 0.128, 0.7026, 0.6961], ["S", "4e", 0.1372, 0.1204, 0.497], ["S", "4e", 0.1745, 0.5304, 0.3871], ["S", "4e", 0.4205, 0.4979, 0.7816], ["S", "4e", 0.474, 0.2264, 0.9464]], "relaxed_in": "r²SCAN", "starting_structure": "a measured one from the Crystallography Open Database"}, "ground_state": {"method": "r²SCAN", "program": "dft", "energy_above_hull_meV_per_atom": 0}, "notes_on_the_results": {"notes": ["By their coarse meshes of k-points, the list's energies can be several meV off.", "The lowest orders that were compared lie within 1 meV per magnetic atom of each other, so in this method the crystal would order only below about 10 K, if at all, unless other pairs of spins couple more strongly.", "Learned potentials relaxed some other structures of this formula and put them higher, and DFT didn't calculate them, so one may still be lower.", "The magnetic order is undecided, since the lowest states are too close to rank with confidence. One of them has a net moment of 1.0 μB per formula unit, and the values are for another. Spins are opposed in half of the Ce2–Ce2 pairs at 4.27 Å and in 1/4 of the Ce1–Ce2 pairs at 4.33 Å. The pairs that S bridges at over 140° are Ce–S–Ce at 5.48 Å (148°) and 5.79 Å (144°), 3/4 opposed.", "This is the lowest state found from 51 collinear starts. The list's distances and energies, per Ce, are from rougher runs with fewer k-points, on the structure relaxed from parallel spins. With the full k-points, and relaxed only where that promised a gain, this state lies 0.2 meV per Ce below parallel spins. Relaxing this order promised next to no gain, so its structure is the one to which the parallel start relaxed. In the rougher runs, an opposed order at +1.7 meV per Ce has a gap in r²SCAN that is 0.07 eV narrower than parallel spins'. The list leaves out further states, from −0.2 up."]}}